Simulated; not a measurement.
{"material": "amorphous Sb₂₅Ge₁₉In₁₁Se₄₅", "family": "selector and phase-change alloys", "design": {"base": "Se", "second": "Sb", "second_percent": 25, "third": "Ge", "third_percent": 19, "fourth": "In", "fourth_percent": 11}, "nominal_atomic_percent": {"Ge": 19.0, "In": 11.0, "Sb": 25.0, "Se": 45.0}, "method": "One cell of this glass, which learned potentials quenched from the melt and DFT then relaxed. One cell's values scatter about the glass's. The melts were cooled under a load, which was chosen to bring six trial glasses near their measured densities. So fast a quench leaves more disorder than a real glass has, and the composition may really crystallise or unmix. VASP then calculated the cells in r²SCAN+rVV10 at one k-point, without spin. A cell counts as relaxed if no force is over 0.15 eV/Å. A learned potential proposes how the ions follow a strain or a field, and directions in which it slides are pinned. That can leave one cell's modulus a fifth too high. The moduli are Voigt's averages, an upper bound. Neighbours are counted within 0.4 Å of the sum of their covalent radii but not across four-membered rings, and their means are over the atoms. The mean bond length averages each kind of bond's median. The formation energy is from the elements' crystals and molecules, whose runs had their own cutoff and k-meshes, with no correction. The electrons' responses are plain r²SCAN's. The spectrum is of independent electrons on a finer mesh, with the empty bands raised by HSE06's shift. Tauc's line is fitted where α is 100,000 to 400,000 per cm. The index is at 1550 nm, from that spectrum alone. The index leaves out the defects' absorption, below the Tauc gap or under 0.25 eV in r²SCAN. A nearly gapless cell's index can be a fifth from the others'.", "check_against_measurements": {"summary": "Against measurements on chalcogenide films and glasses, this method's mean error, and its root-mean-square error in a change, were: density 3% low and 4% (32 cases, and 1 with no value); Young's modulus 14% low and 20% (32 cases); index 7% high and 11% (18 cases); dielectric constant κ 4% high and 24% (8 cases, and 2 with no value); Tauc gap 22% low and 29% (27 cases). Over amorphous materials of all sorts, they were 1% high and 2% for 50 bond lengths, and 1% high and 13% for 53 coordination numbers. Between like materials the Tauc gap did no better than predicting no change. There were too few cases to judge dielectric constant κ. No formation energy or thermal conductivity was compared.", "properties": {"density": {"bar": "met", "least_change_taken_as_resolved": "10%"}, "Young's modulus": {"bar": "missed, with an error in a change of 20%, against a bar of 13% and 44% for predicting no change", "least_change_taken_as_resolved": "22%"}, "refractive index": {"bar": "missed, with an error in a change of 11%, against a bar of 3.5% and 22% for predicting no change", "least_change_taken_as_resolved": "13%"}, "mean bond length": {"bar": "missed, with an error in a change of 2.7% among films, against a bar of 2% and 22% for predicting no change", "least_change_taken_as_resolved": "4%"}, "mean coordination number": {"bar": "missed, with an error in a change of 13% (15% among films), against a bar of 10% and 69% for predicting no change", "least_change_taken_as_resolved": "17%"}}, "failed": {"Tauc gap, between like materials": "an error in a change of 29%, against a bar of 9% and 24% for predicting no change"}}, "atoms_in_the_cell": {"Ge": 19, "In": 11, "Sb": 25, "Se": 45}, "density_g_per_cm3": 5.273, "youngs_modulus_gpa": 29.268, "mean_coordination": 3.08, "mean_bond_length_angstrom": 2.637, "formation_energy_ev_per_atom": -0.202, "bulk_modulus_gpa": 22.594, "shear_modulus_gpa": 11.396, "failures": [], "structure_from_the_learned_potential": {"cubic_cell_side_angstrom": 14.174, "positions_angstrom": {"Ge": [[6.16, 4.262, 8.153], [9.969, 4.713, 8.743], [8.38, 2.782, 2.464], [11.407, 7.862, 10.067], [1.623, 8.124, 2.236], [5.135, 7.548, 3.089], [4.295, 11.322, 8.387], [9.775, 1.057, 1.277], [4.059, 13.778, 11.754], [2.257, 0.629, 4.267], [11.738, 4.428, 2.816], [6.95, 1.542, 12.94], [3.206, 0.727, 13.846], [11.513, 11.107, 6.623], [13.479, 7.926, 8.705], [4.932, 7.845, 0.605], [13.277, 8.026, 2.297], [13.965, 5.394, 8.9], [8.78, 8.049, 13.499]], "In": [[5.822, 6.148, 11.637], [1.205, 4.216, 3.9], [11.445, 0.1, 9.053], [3.943, 5.479, 5.893], [13.818, 1.471, 1.337], [0.323, 1.249, 11.421], [8.52, 13.335, 4.748], [3.079, 3.31, 9.337], [6.159, 13.889, 1.671], [7.587, 4.736, 0.791], [8.102, 11.903, 8.633]], "Sb": [[9.78, 9.139, 3.452], [10.423, 9.642, 11.874], [4.008, 12.842, 4.574], [10.334, 7.179, 6.274], [5.976, 9.852, 11.055], [1.617, 11.325, 5.295], [11.706, 1.458, 13.685], [10.881, 3.283, 11.043], [12.671, 7.156, 14.02], [13.234, 9.599, 12.573], [3.427, 11.27, 10.95], [8.931, 11.201, 1.601], [13.298, 11.646, 0.391], [12.525, 13.229, 5.404], [2.77, 12.708, 1.174], [6.294, 0.474, 10.583], [4.622, 13.735, 7.259], [1.18, 6.176, 13.489], [0.545, 13.25, 7.26], [2.494, 8.773, 13.951], [11.372, 12.9, 12.802], [7.74, 6.009, 5.372], [13.303, 9.176, 6.388], [2.704, 9.528, 7.268], [0.467, 10.285, 8.871]], "Se": [[5.145, 5.526, 14.12], [10.408, 13.296, 2.711], [6.884, 11.73, 3.111], [6.699, 9.314, 14.008], [9.337, 10.725, 5.629], [1.969, 5.418, 10.109], [4.44, 3.062, 7.011], [1.952, 5.751, 1.831], [5.577, 3.795, 10.418], [8.254, 3.527, 7.407], [6.353, 10.002, 8.227], [10.699, 11.504, 8.882], [4.203, 7.892, 10.801], [5.889, 6.549, 7.456], [8.276, 3.461, 12.779], [1.188, 12.628, 13.252], [8.226, 13.968, 14.102], [7.573, 12.466, 11.119], [3.09, 2.532, 3.191], [1.419, 5.667, 5.998], [9.546, 1.117, 10.47], [12.458, 5.894, 11.026], [11.742, 4.336, 0.532], [1.292, 1.405, 6.288], [13.23, 2.742, 3.658], [8.343, 6.575, 11.679], [2.468, 0.866, 9.937], [3.222, 8.692, 3.964], [7.283, 13.887, 7.104], [9.064, 6.808, 1.364], [12.988, 2.496, 9.585], [10.788, 0.61, 6.526], [12.257, 10.062, 2.991], [9.787, 3.806, 4.105], [1.387, 2.417, 13.609], [6.964, 1.318, 3.747], [5.048, 12.344, 13.928], [13.169, 13.169, 10.875], [5.022, 5.223, 3.536], [5.182, 2.067, 0.389], [9.35, 7.17, 8.765], [6.895, 8.409, 4.478], [11.532, 4.94, 6.919], [12.56, 6.397, 3.939], [0.589, 13.713, 2.832]]}}, "structure_relaxed_by_dft": {"cubic_cell_side_angstrom": 14.277, "positions_angstrom": {"Ge": [[6.135, 4.24, 8.327], [10.0, 4.744, 8.919], [8.61, 2.754, 2.422], [11.424, 7.91, 10.22], [1.737, 8.143, 2.377], [5.255, 7.565, 3.205], [4.278, 11.331, 8.372], [9.955, 1.067, 1.07], [4.099, 13.945, 11.793], [2.343, 0.568, 4.311], [11.984, 4.487, 2.744], [7.046, 1.549, 12.992], [3.314, 0.913, 13.848], [11.563, 11.044, 6.614], [13.483, 7.933, 8.859], [5.103, 7.947, 0.741], [13.491, 8.082, 2.369], [13.898, 5.397, 9.153], [8.801, 8.03, 13.537]], "In": [[5.624, 6.407, 11.715], [1.287, 4.116, 3.983], [11.495, 0.011, 9.006], [3.982, 5.394, 5.93], [14.171, 1.516, 1.284], [0.144, 1.053, 11.633], [8.654, 13.522, 4.703], [2.939, 3.437, 9.575], [5.79, 0.028, 2.079], [7.685, 4.666, 0.757], [8.043, 11.863, 8.648]], "Sb": [[9.996, 9.304, 3.399], [10.457, 9.692, 12.045], [4.002, 12.803, 4.673], [10.456, 7.1, 6.314], [5.479, 10.353, 11.417], [1.594, 11.41, 5.463], [12.197, 1.379, 13.527], [10.995, 3.022, 11.144], [12.918, 7.228, 14.145], [13.309, 9.714, 12.702], [3.038, 11.721, 10.715], [8.976, 11.399, 1.597], [13.335, 11.911, 0.26], [12.616, 13.204, 5.421], [3.124, 12.884, 0.998], [6.335, 0.559, 10.603], [4.663, 13.742, 7.289], [1.378, 6.229, 13.669], [0.473, 13.355, 7.38], [2.628, 8.85, 14.181], [11.36, 13.05, 12.671], [7.782, 5.985, 5.481], [13.3, 9.053, 6.444], [2.656, 9.511, 7.329], [0.343, 10.321, 8.851]], "Se": [[5.254, 5.668, 14.25], [10.496, 13.4, 2.646], [7.009, 11.892, 3.166], [6.897, 9.419, 14.25], [9.421, 10.771, 5.534], [1.88, 5.651, 10.194], [4.377, 3.05, 7.237], [2.025, 5.77, 1.938], [5.473, 3.951, 10.617], [8.23, 3.542, 7.558], [6.282, 9.946, 8.568], [10.634, 11.464, 8.817], [3.913, 8.19, 11.077], [5.913, 6.508, 7.505], [8.44, 3.44, 12.804], [1.176, 12.868, 13.303], [8.045, 14.131, 0.139], [7.556, 12.602, 11.122], [3.29, 2.502, 3.382], [1.457, 5.639, 6.063], [9.592, 0.929, 10.54], [12.409, 5.94, 11.245], [12.135, 4.327, 0.477], [1.319, 1.337, 6.309], [13.375, 2.697, 3.62], [8.156, 6.852, 11.587], [2.319, 0.985, 10.037], [3.344, 8.683, 4.103], [7.293, 13.858, 7.109], [9.302, 6.707, 1.156], [12.936, 2.338, 9.441], [10.801, 0.476, 6.433], [12.448, 10.163, 3.026], [9.971, 4.016, 3.965], [1.667, 2.64, 13.906], [7.282, 1.55, 4.003], [5.171, 12.375, 13.623], [13.103, 12.948, 10.738], [5.124, 5.223, 3.581], [5.231, 2.331, 0.087], [9.451, 7.302, 8.762], [7.045, 8.387, 4.563], [11.537, 4.855, 7.006], [12.786, 6.406, 3.964], [0.806, 13.787, 2.753]]}}, "run_times": ["melt and quench on a learned NEP in LAMMPS, and an anneal on PET-MAD-S 1.6, 6 runs (100 atoms): 1,793 to 2,315 s each on 4 vCPUs (AMD EPYC).", "r²SCAN+rVV10 relaxation in VASP, 6 runs (100 atoms): 319 to 1,311 s each on 16 vCPUs (AMD EPYC, Intel Xeon).", "r²SCAN response to a field in VASP, 2 runs (100 atoms): 1,519 to 3,814 s each on 16 vCPUs (AMD EPYC).", "r²SCAN+rVV10 force constants in VASP, 2 runs (100 atoms): 511 to 663 s each on 16 vCPUs (AMD EPYC, Intel Xeon).", "r²SCAN+rVV10 elastic constants in VASP, 6 runs (100 atoms): 801 to 5,707 s each on 16 vCPUs (AMD EPYC).", "HSE06 levels in VASP, 4 runs (100 atoms): 249 to 293 s each on 16 vCPUs (AMD EPYC).", "r²SCAN optical spectrum in VASP, 4 runs (100 atoms): 398 to 819 s each on 16 vCPUs (AMD EPYC, Intel Xeon).", "r²SCAN response to a field in VASP, with no result, 2 runs: 172 to 8,274 s each on 16 vCPUs (AMD EPYC)."]}